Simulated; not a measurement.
{"formula": "MnPd5In2", "space_group": "Fmmm", "property": "Bader charges", "method": {"name": "r²SCAN, with Bader's analysis of the density", "program": "our DFT code", "known_error": "In our tests on over 100 crystals, our DFT code's and VASP's mean charges of an element differed by 0.01 e in the median, and by about 0.3 e at most, in perchlorates, where our DFT code's match a calculation with all the electrons."}, "notes": ["Sites are numbered by element in the order of the structure's list, and are given only where an element's atoms differ by 0.05 e or more.", "A Bader charge is not an oxidation state: in a salt it's usually smaller, and in an alloy it also counts how the atoms share the space.", "Our own script averages the atoms' charges, and gives any maximum of the density on a bond between two like atoms of a non-metal or metalloid to those atoms.", "Electrons between the atoms, as in an electride, count as an atom's unless the density has a maximum there.", "The remaining notes are on the crystal's structure and ground state.", "r²SCAN can give a metal moments that are too large, or that the real one lacks, and can choose the wrong order."], "structure": {"cell": {"a": 5.99, "b": 7.365, "c": 11.712}, "sites": [["Mn", "4a", 0, 0, 0], ["Pd", "4b", 0, 0, 0.5], ["Pd", "16j", 0.25, 0.25, 0.1228], ["In", "8i", 0, 0, 0.2567]], "relaxed_in": "r²SCAN", "starting_structure": "a calculated one from the Alexandria database"}, "values": {"mean_charges_e": {"Mn": 0.89, "Pd": -0.44, "In": 0.67}, "charges_of_unlike_sites_e": {"Pd1": -0.29, "Pd2": -0.48}, "mean_basin_volumes_Å3": {"Mn": 11.9, "Pd": 17.3, "In": 15.4}}, "ground_state": {"method": "r²SCAN", "program": "our DFT code", "energy_above_hull_meV_per_atom": 74, "magnetic_order": "antiferromagnetic"}, "notes_on_the_results": {"notes": ["The remaining notes are on the crystal's structure and ground state.", "The crystal's relaxation began in space group I4/mmm with 8 atoms in the primitive cell, and didn't keep that symmetry."]}, "run_times": {"this_property": ["Our DFT code, r²SCAN single point with Bader charges (16 atoms, 360 k-points, spin-polarised): 38 s on 16 vCPUs (AMD EPYC)."]}}